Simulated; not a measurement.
{"formula": "Gd2H2BrCl3", "space_group": "P3m1", "property": "effective masses", "method": {"name": "r²SCAN+rVV10 without spin–orbit coupling or phonons, as the bare bands' conductivity masses, averaged over each edge's carriers at 300 K", "program": "The DFT code and BoltzTraP2 26.3.1"}, "notes": ["A carrier's mass is the harmonic mean over directions.", "The distance to the next band is the least at one k-point, among the states within 0.1 eV of the edge.", "The masses are averaged over magnetic domains.", "Spin–orbit coupling on its heavy atoms can change the masses markedly.", "The moments are held in their order, which a real crystal may have lost at 300 K. Another order, even of nearly the same energy, can halve or double a heavy mass.", "Values are capped at 50 mₑ. A heavier mass is only rough, and the interpolation's noise can make it far too light.", "The remaining notes are on the crystal's structure and ground state.", "The gap of a halide in r²SCAN+rVV10 is typically 25 to 35% too narrow, by our tests.", "r²SCAN+rVV10 can choose the wrong magnetic order, or give one to a crystal that really has none."], "caution": "Some of these results are doubtful; see the notes after them.", "values": {"electron_mass_mₑ": "over 50", "electron_masses_by_direction_mₑ": {"in the ab plane": 44, "along c": "over 50"}, "electron_density_of_states_mass_mₑ": 18, "effective_density_of_conduction_states_at_300_K_per_cm3": 1.9e+21, "distance_to_the_next_conduction_band_of_its_spin_eV": 0.0, "hole_mass_mₑ": 2.9, "hole_masses_by_direction_mₑ": {"in the ab plane": 2.5, "along c": 4.3}, "hole_density_of_states_mass_mₑ": 4.1, "effective_density_of_valence_states_at_300_K_per_cm3": 2.1e+20, "distance_to_the_next_valence_band_of_its_spin_eV": 0.26}, "structure": {"cell": {"a": 3.803, "c": 13.188}, "sites": [["Gd", "1a", 0, 0, 0], ["Gd", "1a", 0, 0, 0.4876], ["H", "1b", "1/3", "2/3", 0.4877], ["H", "1c", "2/3", "1/3", 0.9985], ["Br", "1b", "1/3", "2/3", 0.8525], ["Cl", "1b", "1/3", "2/3", 0.1321], ["Cl", "1c", "2/3", "1/3", 0.3548], ["Cl", "1c", "2/3", "1/3", 0.6205]], "relaxed_in": "r²SCAN+rVV10", "starting_structure": "a calculated one from the Open Quantum Materials Database"}, "ground_state": {"method": "r²SCAN+rVV10", "program": "dft", "energy_above_hull_meV_per_atom": 0, "magnetic_order": "antiferromagnetic"}, "notes_on_the_results": {"notes": ["Electrons: 44.5 mₑ in the ab plane and over 31000 along c, with a harmonic mean of 67. Their density-of-states mass, with all bands and valleys, is 18.2 mₑ. At the edge's own wavevector, the next band of its spin lies 0.11 eV higher. Among the states within 0.1 eV of the edge, that vertical distance falls to zero.", "HSE06 puts a band edge in another valley, so the masses may differ from these.", "The conduction bottom is probably gadolinium's empty 4f level, as it chiefly was in 161 of the 162 similar crystals with such heavy electrons whose edges we analysed. The electrons' masses then depend strongly on where that level falls, and in one repeat a second code's was nearly three times as heavy.", "The magnetic cell is twice as large as the crystal's primitive cell. That folds the bands, so the next band can be the same one, brought from another wavevector."], "on_the_method": {"known_error": "We have no test on magnets or on bands as narrow as its electrons', whose masses depend strongly on the functional, and whose real carriers often hop as small polarons."}}, "run_times": {"this_property": ["r²SCAN+rVV10 single point with band energies, 6 runs (16 atoms, 144 k-points, spin-polarised): from 10 s (bands at 1 k-point) to 2.4 min (bands at 320 k-points) on 16 vCPUs, summing to 6.2 min.", "BoltzTraP2, band interpolation and Boltzmann transport (16 atoms, 32 bands, 462 irreducible k-points): 11 s on 4 vCPUs (AMD EPYC).", "Together these used 1.7 vCPU-hours."]}}